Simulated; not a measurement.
{"formula": "Na3I2Cl", "space_group": "Immm", "property": "effective masses", "method": {"name": "r²SCAN+rVV10 without spin–orbit coupling or phonons, as the bare bands' conductivity masses, averaged over each edge's carriers at 300 K", "program": "The DFT code and BoltzTraP2 26.3.1", "known_error": "In our tests against HSE06 with spin–orbit coupling, r²SCAN's mean masses were 8% off for the electrons of 12 semiconductors and 13% off for the holes of nine, which were mostly too light."}, "notes": ["A carrier's mass is the harmonic mean over directions.", "The distance to the next band is the least at one k-point, among the states within 0.1 eV of the edge.", "Spin–orbit coupling on its heavy atoms can change the masses markedly.", "Coordinates of k are in the reciprocal axes of the conventional cell.", "The remaining notes are on the crystal's structure and ground state.", "The gap of a halide in r²SCAN+rVV10 is typically 25 to 35% too narrow, by our tests.", "With spin–orbit coupling a gap in r²SCAN+rVV10 is usually too narrow, so it needn't be nearer the real one than the gap without."], "caution": "Some of these results are doubtful; see the notes after them.", "structure": {"cell": {"a": 4.312, "b": 6.188, "c": 13.069}, "sites": [["Na", "2a", 0, 0, 0], ["Na", "4i", 0, 0, 0.356], ["I", "4j", 0.5, 0, 0.1699], ["Cl", "2d", 0.5, 0, 0.5]], "relaxed_in": "r²SCAN+rVV10", "starting_structure": "a calculated one from the Alexandria database"}, "values": {"electron_mass_mₑ": 0.32, "electron_masses_by_direction_mₑ": {"along b": 0.31, "along c": 0.32, "along a": 0.34}, "electron_density_of_states_mass_mₑ": 0.32, "effective_density_of_conduction_states_at_300_K_per_cm3": 4.5e+18, "conduction_bottom_at": "Γ", "distance_to_the_next_conduction_band_eV": 1.85, "hole_mass_mₑ": 1.1, "hole_masses_by_direction_mₑ": {"along a": 0.43, "along b": 2.9, "along c": 20}, "hole_density_of_states_mass_mₑ": 2.4, "effective_density_of_valence_states_at_300_K_per_cm3": 9.6e+19, "valence_top_at": "zone-boundary point k = (0, 0, 1)", "distance_to_the_next_valence_band_eV": 0.33}, "ground_state": {"method": "r²SCAN+rVV10", "program": "dft", "energy_above_hull_meV_per_atom": 33, "magnetic_order": "none"}, "notes_on_the_results": {"notes": ["With spin–orbit coupling the valence top is at Γ, so the holes' masses may differ from these."]}, "run_times": {"this_property": ["r²SCAN+rVV10 single point with band energies, 2 runs (6 atoms, 48 k-points): 7 s (bands at 49 k-points) and 18 s (bands at 65 k-points) on 4 vCPUs (Intel Xeon).", "r²SCAN+rVV10 single point with band energies, 4 runs (6 atoms, 48 k-points): from 5 s (bands at 252 k-points) to 9 s (bands at 320 k-points) on 16 vCPUs (Intel Xeon), summing to 28 s.", "BoltzTraP2, band interpolation and Boltzmann transport (6 atoms, 4 bands, 485 irreducible k-points): 26 s on 4 vCPUs (AMD EPYC).", "Together these used 11 vCPU-minutes."]}}